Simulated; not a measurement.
{"formula": "Ba2TiS4", "space_group": "P2_1/m", "property": "point defect", "of": {"defect": "Cl on S's site", "site": ["S", "2e", 0.63, 0.25, 0.9462]}, "method": {"name": "DD-RSH-CAM supercell at one k-point, with the atoms held where r²SCAN+rVV10 left them after a search in PBEsol, and corrected for its size", "program": "Our DFT code for the hybrid's energies, with VASP 6.6.1 for the search and the defect's orbitals, our DFT code for the band gap and the permittivities, and pydefect 0.10.1 for the correction", "known_error": "Seventeen donors' levels were 0.19 eV from measured ones on average, but the six deeper than 0.1 eV were 0.4 off and the worst 1.7. Those checks against measurement, and any on this hybrid's levels in the notes, took its energies from VASP, and weren't repeated with our DFT code's, which are used here."}, "notes": ["Only the nearest neighbours are listed, so longer bonds may be left out.", "The remaining notes are on the crystal's structure and ground state.", "The gap in r²SCAN+rVV10 is typically 20 to 30% too narrow, by our tests."], "caution": "Some of these results are doubtful; see the notes after them.", "structure": {"cell": {"a": 6.809, "b": 6.763, "c": 8.972, "beta": 109.54}, "sites": [["Ba", "2e", 0.2054, 0.25, 0.0388], ["Ba", "2e", 0.299, 0.25, 0.5794], ["Ti", "2e", 0.791, 0.25, 0.2116], ["S", "2e", 0.5777, 0.25, 0.3582], ["S", "2e", 0.63, 0.25, 0.9462], ["S", "4f", -0.0097, 0.0059, 0.7241]], "relaxed_in": "r²SCAN+rVV10", "starting_structure": "a calculated one from the Alexandria database"}, "values": {"host_band_gap_eV": 4.01, "stable_charges": [1, 0], "further_charges_may_be_stable": true, "transition_levels": [{"charges": "+1/0", "above_valence_band_eV": 2.45, "below_conduction_band_eV": 1.56}]}, "ground_state": {"method": "r²SCAN+rVV10", "program": "our DFT code", "energy_above_hull_meV_per_atom": 0, "magnetic_order": "none"}, "notes_on_the_results": {"notes": ["Charges from +1 to −1 were calculated, in a supercell of 56 atoms whose images lie 11.5 Å apart. There, at one mean-value k-point, away from Γ, VASP relaxed eleven defect structures with PBEsol, and then, with r²SCAN+rVV10, the best at each charge that the defect held. A relaxation stops, often at its first step in the second functional, once it is predicted to gain under 4 meV more in the first or 8 meV in the second, and that gain is counted. One that runs out of steps may have up to 50 meV left. The size correction (after Kumagai and Oba) uses a static permittivity of 9.8 to 15.8 by axis. Of three sites it is on the one that is lowest at a charge of +1, by 0.03 and 0.04 eV in PBEsol. Its other charges were started only there, and on another site its levels may differ.", "VASP then ran DD-RSH-CAM on three of the defect's structures and on the perfect cell, with the atoms held. Those are the states that were stable in r²SCAN or might become so, and the hybrid hasn't tested any other charge. The valence-band top is the perfect cell's highest level, moved by r²SCAN's step from its k-point to the true top, and the gap of 4.0 eV is DD-RSH-CAM's by our DFT code. DD-RSH-CAM's share of exact exchange falls from 100% at short range to 20% at long range, which is the inverse of the crystal's electronic permittivity, and is half way between at 0.4 Å. Where a band edge is made of d levels whose shell isn't full, DD-RSH-CAM's gap can be far too wide: by 1 to 3 eV in the monoxides from MnO to NiO (Liu et al., 2020, J. Phys.: Condens. Matter 32, 015502). In our tests it is 0.7 eV too wide in TiO₂, whose shell is empty, and in LiCoO₂, whose cobalt has no moment, it is 6.5 eV where HSE06 gives 4.2. Our DFT code then ran each of VASP's DD-RSH-CAM supercells again, with its own PAW files, starting from VASP's spins, and sought no other spin. The hybrid's energies and forces, the potentials for its size corrections and the perfect cell's levels are all our DFT code's. VASP's runs give only the shapes and heights of the defect's orbitals, which decide whether a state counts, and the atoms' shares of the spin.", "As the Fermi level rises through the gap, the defect's charge goes from +1 to 0. (+1/0) lies 2.45 eV above the valence-band top and 1.56 eV below the conduction-band bottom. No negative state was found to be stable in the gap.", "At a charge of +1, it has 1 Ti at 2.35 Å and 2 Ba at 3.32 Å, where S had 1 Ti at 2.26 Å and 2 Ba at 3.26 to 3.31 Å. At a charge of 0, with one unpaired electron and 93% of the atoms' spin on one Ti, it has 1 Ti at 2.42 Å and 2 Ba at 3.23 to 3.31 Å, where S had 1 Ti at 2.26 Å and 2 Ba at 3.26 to 3.31 Å.", "At a charge of −1 the extra electrons spread widely from each of the search's usual starting structures that settled in PBEsol, whose conduction band lies too low. So three distorted starting structures were relaxed again at a k-point where that band lies 0.10 eV higher. None gave a settled structure with those electrons localised in the gap. A DX centre isn't ruled out.", "Another form of this crystal is 3 meV per atom lower, so this one may be unstable to a distortion that this supercell can't hold."]}, "run_times": {"this_property": ["Our DFT code, r²SCAN DFPT permittivity and Born charges with their ground state (14 atoms, 40 k-points, further k-points of its own for the field's response): 24 s on 16 vCPUs (AMD EPYC).", "Our DFT code, RPA@r²SCAN dielectric matrix at one q-point with its ground state (14 atoms, 2 k-points, 1,624 empty bands, 150 eV screening cutoff): 98 s on 16 vCPUs (Intel Xeon).", "Our DFT code, DD-RSH-CAM single point (14 atoms, 24 k-points): 2.1 min on 16 vCPUs (Intel Xeon).", "Our DFT code, DD-RSH-CAM's screened stand-in single point with band energies (14 atoms, 24 k-points, bands at 3 k-points): 4.3 min on 16 vCPUs (Intel Xeon).", "Our DFT code, r²SCAN single point, 2 runs (14 atoms): 12 s (24 k-points) and 25 s (96 k-points) on 4 vCPUs (AMD EPYC).", "Our DFT code, r²SCAN single point with band energies, 3 runs (14 atoms, 24 k-points): from 9 s (bands at 50 k-points) to 17 s (bands at 86 k-points) on 16 vCPUs (AMD EPYC), summing to 36 s.", "Our DFT code, r²SCAN single point with band energies (14 atoms, 24 k-points, bands at 10 k-points): 15 s on 4 vCPUs (AMD EPYC).", "Our DFT code, HSE06 single point with band energies (14 atoms, 24 k-points, bands at 3 k-points): 2.7 min on 16 vCPUs (AMD EPYC).", "Our DFT code, r²SCAN single point with band energies (14 atoms, 72 k-points, bands at 4 k-points): 21 s on 4 vCPUs (Intel Xeon).", "Our DFT code, r²SCAN DFPT Γ-point phonons, permittivity and Born charges with their ground state (14 atoms, 40 k-points, further k-points of its own for the field's response): 42 s on 16 vCPUs (AMD EPYC).", "pydefect, finite-size charge corrections, 15 runs: 2 to 6 s each on 4 vCPUs, summing to 35 s.", "Our DFT code, DD-RSH-CAM single point of a supercell, 4 runs (56 atoms, 1 k-point): from 7.5 min to 40 min (spin-polarised) on 4 vCPUs (Intel Xeon), summing to 67 min.", "Its runs, timed or not, include those on the perfect crystal, and the semilocal search for the defect's structures."]}}